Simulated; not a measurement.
{"formula": "La3Mg2Ga9", "space_group": "Immm", "property": "relaxed structure and formation energy", "method": {"name": "r²SCAN", "program": "dft", "known_error": "On alloys and other crystals with few anions or none in our tests, it missed measured formation enthalpies by 0.05 eV per atom and volumes by 1.5% on average. Its competing phases and elements may have used any of our builds. Put on one zero, their energies agreed within 0.13 meV per atom in nine of ten, but about one magnetic run in fifty ended in another state."}, "notes": ["A learned potential took the relaxation's first steps, and DFT finished it. No distortion of lower symmetry was looked for, except any that an order of spins or orbitals brings, so the crystal may be unstable against one.", "The hull is built from a list of measured and predicted phases of these elements, in the same method. Most of those were relaxed by a learned potential and then loosely by DFT, which in a few left the potential's cell as it was.", "The states at the Fermi level are averaged over about 0.1 eV.", "A label such as La1 counts that element's sites, in the structure's order.", "The formation energy is relative to double hcp La, hcp Mg and α-Ga.", "Our list of phases has no other structure of this formula, so none was compared."], "values": {"formation_energy_eV_per_atom": -0.573, "energy_above_hull_meV_per_atom": 32, "cohesive_energy_eV_per_atom": 3.48, "band_gap_eV": 0.0, "states_at_fermi_level_per_eV_per_atom": 0.3, "unenhanced_sommerfeld_coefficient_mJ_per_K2_per_mol_of_atoms": 0.7, "density_g_per_cm3": 6.17, "volume_Å3_per_atom": 21.02, "magnetic_order": "none", "dimensions_of_bonding": 3, "is_polar": false, "nearest_neighbours_Å": {"Ga–Ga": 2.61, "Mg–Ga": 2.74, "La–Ga": 3.21}, "neighbours": {"La1": "12 Ga (4 at 3.35 and 8 at 3.38 Å) and 4 Mg at 3.64 Å", "La2": "12 Ga (8 at 3.21, 2 at 3.36 and 2 at 3.53 Å) and 2 Mg at 3.31 Å", "Mg": "8 Ga (2 at 2.74, 4 at 2.93 and 2 at 3.03 Å) and 4 La (2 at 3.31 and 2 at 3.64 Å)", "Ga1": "4 Ga at 3.00 Å, 4 Mg at 3.03 Å and 4 La at 3.36 Å [cuboctahedron]", "Ga2": "4 Ga (2 at 2.61, 1 at 2.74 and 1 at 3.00 Å), 2 Mg at 2.93 Å and 4 La (2 at 3.21, 1 at 3.35 and 1 at 3.53 Å)", "Ga3": "4 Ga (2 at 2.61, 1 at 2.63 and 1 at 2.74 Å), 1 Mg at 2.74 Å and 4 La (2 at 3.21 and 2 at 3.38 Å)"}, "lowest_mixture_of_other_formulas": [{"formula": "La3Ga8", "space_group": "Immm", "share_of_atoms": 0.786, "formation_energy_eV_per_atom": -0.727, "structure_is_from": "Alexandria"}, {"formula": "Mg2Ga", "space_group": "P-62c", "share_of_atoms": 0.214, "formation_energy_eV_per_atom": -0.154, "structure_is_from": "the Materials Project"}], "energy_above_that_mixture_meV_per_atom": 32}, "structure": {"cell": {"a": 4.352, "b": 10.028, "c": 13.486}, "sites": [["La", "2a", 0, 0, 0], ["La", "4i", 0, 0, 0.3101], ["Mg", "4h", 0, 0.2096, 0.5], ["Ga", "2d", 0.5, 0, 0.5], ["Ga", "8l", 0, 0.2721, 0.1446], ["Ga", "8l", 0, 0.3687, 0.3346]], "relaxed_in": "r²SCAN", "before_relaxation": {"source": "a calculated one from the Alexandria database", "space_group": "Immm", "cell": {"a": 4.367, "b": 10.181, "c": 13.478}, "sites": [["La", "2a", 0, 0, 0], ["La", "4i", 0, 0, 0.3108], ["Mg", "4h", 0, 0.2102, 0.5], ["Ga", "2d", 0.5, 0, 0.5], ["Ga", "8l", 0, 0.2729, 0.1448], ["Ga", "8l", 0, 0.3703, 0.335]]}}, "notes_on_the_results": {"notes": ["The relaxed crystal is itself among the listed phases, one from Alexandria.", "No lower state came from starting with parallel or opposed spins.", "Its electrons could fill whole bands, but these overlap the next by at least 0.98 eV."]}, "run_times": {"relaxation_and_ground_state": ["The learned potential PET-MAD, first guess at the structure, which DFT may not use (14 atoms): 15 s on 4 vCPUs (AMD EPYC).", "r²SCAN single point, 4 runs (14 atoms): from 15 s (135 k-points, light settings) to 24 s (40 k-points, spin-polarised) on 4 vCPUs (AMD EPYC), summing to 73 s.", "r²SCAN single point, 9 runs: from 10 s (14 atoms, 135 k-points, spin-polarised, light settings) to 20 s (28 atoms, 96 k-points, spin-polarised, light settings) on 16 vCPUs (AMD EPYC), summing to 2.2 min.", "r²SCAN relaxation, 2 runs (14 atoms): 15 s (135 k-points, 6 steps) and 18 s (288 k-points, 4 steps) on 16 vCPUs (AMD EPYC).", "r²SCAN single point with band energies (14 atoms, 160 k-points, bands at 148 k-points): 19 s on 16 vCPUs (AMD EPYC).", "Together these used 54 vCPU-minutes."]}}